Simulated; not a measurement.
{"formula": "BaZnVF7", "space_group": "P2_1/c", "property": "effective masses", "method": {"name": "r²SCAN+U without spin–orbit coupling or phonons, as the bare bands' conductivity masses, averaged over each edge's carriers at 300 K", "program": "The DFT code and BoltzTraP2 26.3.1"}, "notes": ["A carrier's mass is the harmonic mean over directions.", "The distance to the next band is the least at one k-point, among the states within 0.1 eV of the edge.", "A density-of-states mass is that of one band with both spins which would hold as many carriers.", "The moments are held in their order, which a real crystal may have lost at 300 K. Another order, even of nearly the same energy, can halve or double a heavy mass.", "Values are capped at 50 mₑ. A heavier mass is only rough, and the interpolation's noise can make it far too light.", "These masses can depend strongly on the U, and with the same U two codes differed by a quarter in one of our tests. Real carriers in such a crystal may hop as small polarons, which are left out.", "Coordinates of k are in the reciprocal axes of the conventional cell.", "The remaining notes are on the crystal's structure and ground state.", "In our tests on five chlorides and bromides, the gap in r²SCAN with a U was up to 1.5 eV too narrow. We have tested no fluoride, whose gap may be several eV too narrow.", "r²SCAN+U can choose the wrong magnetic order, or give one to a crystal that really has none."], "caution": "Some of these results are doubtful; see the notes after them.", "values": {"electron_mass_mₑ": "over 50", "electron_masses_by_direction_mₑ": {"at 11° from c": 38, "along b": "over 50", "at 11° from the normal to the bc plane": "over 50"}, "electron_density_of_states_mass_mₑ": 16, "effective_density_of_conduction_states_at_300_K_per_cm3": 1.6e+21, "conduction_bottom_at": "Γ", "distance_to_the_next_conduction_band_of_its_spin_eV": 0.0, "distance_to_the_conduction_bottom_of_the_other_spin_eV": 1.24, "hole_mass_mₑ": "over 50", "hole_masses_by_direction_mₑ": {"along c": "over 50", "along b": "over 50", "normal to the bc plane": "over 50"}, "hole_density_of_states_mass_mₑ": 18, "effective_density_of_valence_states_at_300_K_per_cm3": 1.9e+21, "valence_top_at": "zone-boundary point k = (0.5, 0, 0)", "distance_to_the_next_valence_band_of_its_spin_eV": 0.0, "distance_to_the_valence_top_of_the_other_spin_eV": 2.16}, "structure": {"cell": {"a": 5.583, "b": 9.914, "c": 9.544, "beta": 92.86}, "sites": [["Ba", "4e", 0.2398, 0.183, 0.0014], ["Zn", "4e", 0.1965, 0.6009, 0.8117], ["V", "4e", 0.3035, 0.6118, 0.1893], ["F", "4e", 0.0201, 0.7053, 0.2448], ["F", "4e", 0.1134, 0.5422, 0.6245], ["F", "4e", 0.1324, 0.0553, 0.6272], ["F", "4e", 0.2442, 0.692, 0.0026], ["F", "4e", 0.3923, 0.0566, 0.3786], ["F", "4e", 0.3876, 0.5411, 0.3667], ["F", "4e", 0.4765, 0.7194, 0.7518]], "relaxed_in": "r²SCAN+U (U = 1 eV on V)", "starting_structure": "a calculated one from the Materials Project"}, "ground_state": {"method": "r²SCAN+U", "program": "dft", "energy_above_hull_meV_per_atom": 0, "magnetic_order": "ferromagnetic", "kind_of_order_is_decided_in_this_method": false}, "notes_on_the_results": {"notes": ["Electrons, whose edge lies at Γ: 37.9 mₑ at 11° from c, 110 along b and 350 at 11° from the normal to the bc plane, with a harmonic mean of 79. Their density-of-states mass, that of one band with both spins which would hold as many carriers as all their valleys do, is 16.0 mₑ. At the edge's own wavevector, the next band of its spin lies 0.04 eV higher. Among the states within 0.1 eV of the edge, that vertical distance falls to zero. The other spin's edge lies about 1.24 eV higher.", "Holes, whose edge lies at the zone-boundary point k = (0.5, 0, 0): 72 mₑ along c, 84 along b and 340 normal to the bc plane, with a harmonic mean of 100. Their density-of-states mass, that of one band with both spins which would hold as many carriers as all their valleys do, is 17.7 mₑ. At the edge's own wavevector, the next band of its spin lies 0.04 eV lower. Among the states within 0.1 eV of the edge, that vertical distance falls to zero. The other spin's edge lies about 2.16 eV lower.", "The gap of these bands, 1.81 eV, is well under HSE06's, 3.61, but HSE06 can overstate the gaps of such compounds, so either may be the nearer.", "The remaining notes are on the crystal's structure and ground state.", "The magnetic order is undecided, since the lowest states are too close to rank with confidence.", "The gap depends on the order: in r²SCAN+U and on the same k-points, another state, with opposed spins and no net moment, has a gap that is 0.05 eV wider."], "on_the_method": {"known_error": "We have no test on magnets or on bands as narrow as its electrons' and holes', whose masses depend strongly on the functional and the U, and whose real carriers often hop as small polarons."}}, "run_times": {"this_property": ["r²SCAN+U single point with band energies, 4 runs (40 atoms, 84 k-points, spin-polarised): from 64 s (bands at 40 k-points) to 4.8 min (bands at 320 k-points) on 16 vCPUs (AMD EPYC), summing to 12 min.", "BoltzTraP2, band interpolation and Boltzmann transport (40 atoms, 12 bands, 38 irreducible k-points): 6 s on 4 vCPUs (AMD EPYC).", "Together these used 3.1 vCPU-hours."]}}